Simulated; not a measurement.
{"formula": "Cs2Th(AsO4)2", "space_group": "I4_1/amd", "property": "relaxed structure and formation energy", "method": {"name": "r²SCAN", "program": "our DFT code", "known_error": "On oxides and halides in our tests, it missed measured formation enthalpies by 0.07 eV per atom and volumes by 1% on average. Its competing phases and elements may have used any of our builds. Put on one zero, their energies agreed within 0.13 meV per atom in nine of ten, but about one magnetic run in fifty ended in another state."}, "notes": ["The values with spin–orbit coupling rest on a further run, with no atom moved. All the others leave it out. In our tests on ThN and ThTe, the coupling raised the formation energy by 0.01 eV per atom in our DFT code, but by 0.06 and 0.03 in VASP.", "The hull is built from a list of measured and predicted phases of these elements, in the same method. Most of those were relaxed by a learned potential and then loosely by DFT, which in a few left the potential's cell as it was.", "In our tests the cohesive energies of Th to Cm missed by up to 1 eV per atom.", "A label such as O1 counts that element's sites, in the structure's order.", "The formation energy is relative to bcc Cs, fcc Th, black As (not its usual form) and O₂ molecules.", "Our list of phases has no other structure of this formula, so none was compared.", "Thorium has no stable isotope, so this crystal is radioactive.", "The gap in r²SCAN is typically 20 to 30% too narrow, by our tests."], "caution": "Some of these results are doubtful; see the notes after them.", "values": {"formation_energy_eV_per_atom": -2.296, "energy_above_hull_meV_per_atom": 0, "cohesive_energy_eV_per_atom": 5.05, "band_gap_eV": 4.36, "gap_is_direct": false, "least_direct_gap_eV": 4.53, "density_g_per_cm3": 5.12, "volume_Å3_per_atom": 19.37, "magnetic_order": "none", "formation_energy_with_spin_orbit_eV_per_atom": -2.295, "band_gap_with_spin_orbit_eV": 4.35, "least_direct_gap_with_spin_orbit_eV": 4.43, "dimensions_of_bonding": 3, "is_polar": false, "nearest_neighbours_Å": {"As–O": 1.69, "Th–O": 2.36, "Cs–O": 3.01}, "neighbours": {"Cs": "8 O (4 at 3.01 and 4 at 3.53 Å) [4 more O at 4.20 Å]", "Th": "8 O (4 at 2.36 and 4 at 2.54 Å)", "As": "4 O at 1.69 Å [AsO₄ tetrahedron, angles 101 to 112°]", "O1": "1 As at 1.69 Å, 1 Th at 2.36 Å and 2 Cs at 3.53 Å", "O2": "1 As at 1.69 Å, 1 Th at 2.54 Å and 2 Cs at 3.01 Å"}, "shortest_distances_of_other_pairs_Å": {"Cs–Cs": 3.68}, "lowest_mixture_of_other_formulas": [{"formula": "Cs5As3O10", "space_group": "P2_12_12_1", "share_of_atoms": 0.462, "formation_energy_eV_per_atom": -1.785, "structure_is_by_analogy": true}, {"formula": "CsTh2(AsO4)3", "space_group": "C2/c", "share_of_atoms": 0.462, "formation_energy_eV_per_atom": -2.444, "structure_is_by_analogy": true}, {"formula": "ThO2", "space_group": "Fm-3m", "share_of_atoms": 0.077, "formation_energy_eV_per_atom": -4.194, "structure_is_from": "the Materials Project"}], "energy_above_that_mixture_meV_per_atom": -22}, "measured": ["Measured at an unlisted temperature: a = 7.321 Å and c = 18.623 Å (Yu et al., Inorganic Chemistry, 2014; COD 4341196). The relaxed volume is 0.9% larger. In the measured cell, the relaxed fractional coordinates put every atom within 0.02 Å of its measured place.", "Measured: volume 19.19 Å³/atom (293 K, diffraction)."], "structure": {"origin_choice": 2, "cell": {"a": 7.367, "c": 18.557}, "sites": [["Cs", "8c", 0, 0, 0], ["Th", "4b", 0, 0.25, 0.375], ["As", "8e", 0, 0.25, 0.1995], ["O", "16h", 0, 0.0663, 0.605], ["O", "16h", 0, 0.0729, 0.2573]], "relaxed_in": "r²SCAN", "before_relaxation": {"source": "a measured one from the Crystallography Open Database", "space_group": "I4_1/amd", "origin_choice": 2, "cell": {"a": 7.321, "c": 18.623}, "sites": [["Cs", "8c", 0, 0, 0], ["Th", "4b", 0, 0.25, 0.375], ["As", "8e", 0, 0.25, 0.2], ["O", "16h", 0, 0.0674, 0.6043], ["O", "16h", 0, 0.0731, 0.258]]}}, "notes_on_the_results": {"notes": ["A learned potential took the relaxation's first steps, and DFT finished it. Its relaxation looked for no distortion of lower symmetry, except any that an order of spins or orbitals brings. A separate calculation of its harmonic phonons, in the same method, gave an imaginary mode. That may mean that the crystal would distort at 0 K. These values are for the structure as given.", "Through its 8 O, Th shares edges with 2 As, and corners with 4 As. Through its 4 O, As shares an edge with 1 Th, and corners with 2 Th. That count leaves out Cs.", "The relaxed crystal is itself among the listed phases, one from the Materials Project, and the Materials Project or the COD lists a sample in its space group.", "No moments survive from a start with parallel spins.", "The band gap is indirect, from the zone-boundary point k = (0.5, 0, 0.5) to Γ. The least direct gap lies at Γ. Here k is in the reciprocal axes of the conventional cell."]}, "run_times": {"relaxation_and_ground_state": ["Our DFT code, r²SCAN single point, 3 runs (26 atoms): from 14 s (16 k-points) to 30 s (3×3×3 k-mesh, spin-polarised) on 4 vCPUs (AMD EPYC), summing to 68 s.", "Our DFT code, r²SCAN relaxation (26 atoms, 3×3×3 k-mesh, 6 steps): 11 s on 16 vCPUs (AMD EPYC).", "Our DFT code, r²SCAN single point with band energies, 2 runs (26 atoms, 3×3×3 k-mesh): 12 s (bands at 16 k-points) and 13 s (bands at 40 k-points) on 16 vCPUs (AMD EPYC).", "Our DFT code, r²SCAN+SOC single point with band energies (26 atoms, 16 k-points, bands at 9 k-points): 25 s on 16 vCPUs (AMD EPYC).", "Together these used 21 vCPU-minutes."]}}